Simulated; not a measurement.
{"material": "amorphous In₆₇Mg₁₉W₁₄ oxide", "nominal_atomic_percent": {"In": 25.62, "Mg": 7.27, "O": 61.76, "W": 5.35}, "how_its_cells_were_made": "The learned potential PET-MAD-S 1.6 cooled 6 melts of about 101 atoms (starting temperature 3200 to 3400 K) at 70 to 75 K/ps, with its pressure corrected to DFT's, to 45% of their starting temperature, and then to 300 K in a few ps. VASP, in r²SCAN+rVV10 without spin, then relaxed each glass's atoms and volume at 0 K. Springs kept the hot anions from pairing. So fast a quench leaves more disorder than a real glass has, and the composition may really crystallise or unmix.", "cell": "Number 6 of 6. One cell's values scatter about the glass's.", "atoms_in_the_cell": {"In": 26, "Mg": 7, "O": 61, "W": 5}, "structure": {"method": "A learned potential's quench, last relaxed in r²SCAN+rVV10 by our DFT code.", "cubic_cell_side_angstrom": 10.862, "positions_angstrom": {"In": [[5.83, 6.88, 6.74], [7.29, 2.31, 0.04], [10.78, 1.14, 5.06], [3.83, 9.25, 1.84], [10.27, 4.46, 10.4], [9.67, 3.19, 2.93], [5.74, 4.22, 4.52], [10.07, 1.09, 0.24], [1.18, 9.25, 0.04], [8.92, 2.09, 7.82], [4.08, 0.22, 9.81], [5.61, 7.63, 9.98], [9.66, 9.57, 2.99], [5.42, 4.52, 9.76], [10.43, 8.03, 5.93], [1.38, 0.26, 7.81], [7.53, 9.89, 6.13], [3.43, 6.64, 4.43], [7.09, 0.83, 3.27], [9.22, 9.76, 9.02], [1.86, 0.9, 2.2], [5.4, 5.72, 1.85], [2.07, 9.44, 5.0], [0.29, 6.4, 3.01], [6.58, 8.34, 3.42], [8.13, 5.17, 8.07]], "Mg": [[3.27, 4.38, 6.82], [6.65, 10.23, 0.62], [8.45, 5.99, 4.5], [3.61, 1.15, 4.61], [2.34, 6.29, 0.44], [2.28, 3.82, 3.17], [4.78, 2.5, 1.67]], "O": [[4.61, 5.48, 5.83], [1.71, 4.49, 5.18], [8.22, 8.51, 1.86], [9.0, 1.53, 3.93], [8.98, 6.07, 9.82], [1.46, 3.64, 7.65], [10.31, 0.69, 7.11], [7.95, 9.96, 4.12], [7.22, 3.43, 9.1], [6.3, 8.41, 5.49], [2.49, 6.27, 7.37], [8.94, 8.83, 7.21], [5.51, 1.16, 0.25], [0.07, 10.62, 1.64], [4.92, 9.34, 10.83], [0.01, 9.9, 4.65], [5.15, 1.34, 8.24], [3.35, 2.16, 2.94], [10.01, 8.48, 10.63], [1.16, 8.83, 7.06], [9.19, 3.17, 0.86], [6.68, 3.31, 6.31], [9.95, 4.9, 3.95], [0.24, 10.6, 9.6], [4.32, 6.11, 0.04], [1.53, 5.18, 1.97], [3.5, 8.25, 5.91], [9.56, 7.59, 4.07], [6.77, 5.9, 3.51], [5.82, 10.09, 2.45], [1.42, 4.96, 10.04], [9.81, 3.93, 8.28], [2.5, 1.61, 9.04], [5.46, 0.54, 5.32], [8.07, 0.67, 1.3], [4.6, 7.92, 8.16], [5.95, 3.89, 0.8], [9.73, 6.3, 1.38], [3.25, 3.13, 0.35], [0.57, 2.6, 10.43], [2.07, 7.76, 9.55], [6.91, 6.72, 0.61], [4.65, 7.57, 2.87], [8.6, 0.93, 9.57], [6.15, 2.64, 3.22], [10.12, 3.09, 5.89], [4.05, 4.86, 3.29], [2.69, 10.75, 0.58], [3.05, 9.96, 8.34], [7.56, 8.79, 10.04], [7.45, 0.92, 6.88], [3.73, 4.02, 8.72], [0.71, 2.31, 3.27], [1.47, 7.39, 4.41], [2.03, 8.02, 1.45], [6.3, 6.07, 8.67], [1.97, 0.66, 5.75], [4.15, 2.69, 5.94], [2.97, 10.39, 3.42], [10.51, 6.0, 6.66], [7.68, 5.96, 6.27]], "W": [[8.65, 7.35, 0.37], [2.29, 3.29, 9.76], [0.38, 4.37, 6.41], [2.75, 7.96, 7.85], [5.66, 1.81, 6.62]]}}, "density": {"method": "The volume that VASP's r²SCAN+rVV10 gave after the learned potential's quench.", "known_error": "It was 4% from the measured density (root mean square) in 45 oxide glasses and dense films.", "g_per_cm3": 6.54}, "thermal_conductivity": {"method": "Calculated by the harmonic theory of Allen and Feldman, in r²SCAN+rVV10 without spin, by our plane-wave PAW DFT code. That relaxed the cell's atoms again at its volume, to 0.003 eV/Å, and found its force constants by perturbation theory, at 500 eV and Γ. They were interpolated to 4×4×4 wavevectors, with the long-ranged forces of the Born charges. A mode's diffusivity sums its couplings to the others by the heat flux, and we gave that sum's delta function a Gaussian's standard deviation of 1.1 meV, which is four spacings of the lower half of the modes. The modes have Bose–Einstein statistics, and the structure is frozen at every temperature. Anharmonicity, the long free paths of sound waves, any electrons' heat and a film's interfaces are left out.", "known_error": "It usually reads low, and it failed its check on films. For about 55 bulk oxide glasses at room temperature, it gave a median 0.8 of the measured value, and 0.65 to 1.1 for eight in ten. About a quarter of those were measured as diffusivities, which we multiplied by our own heat capacities. For 19 oxide and nitride films the median was 0.8 too, but that range was 0.5 to 1.6, and it predicted the changes between one laboratory's films no better than assuming none. In–Zn and In–Ga–Zn oxides read 0.45 to 0.75, and no oxide of Hf or Zr could be checked. Other temperatures are nearly unchecked, and the cold values can be much lower still, as Si₃N₄'s was at 100 K.", "at_300_k_w_per_m_k": 0.771, "along_x_y_and_z_at_300_k_w_per_m_k": [0.764, 0.806, 0.743], "by_temperature_w_per_m_k": {"100 K": 0.423, "150 K": 0.562, "200 K": 0.659, "250 K": 0.725, "300 K": 0.771, "400 K": 0.827, "500 K": 0.857, "600 K": 0.875}}, "dielectric_response": {"method": "Perturbation theory in r²SCAN+rVV10 by our DFT code, on a shifted 2×2×2 mesh, with the ions' part from the harmonic modes at Γ. One soft mode can dominate that part in a cell.", "known_error": "These weren't themselves checked against measurements. In 356 oxide cells both constants were a median 2% above those of a method in VASP, whose static constant erred by about 25% against measured oxides. That one was 1.6 to 1.8 times too high for five of nine films with much La or Zr, and only 0.4 to 0.6 of the four highest measured constants, those of Nb₂O₅, SrTa₂O₆, LaLuO₃ and a bismuth borate.", "electronic_dielectric_constant": 4.28, "static_dielectric_constant": 18.6, "mean_born_charges_e": {"In": 3.31, "Mg": 2.15, "O": -2.15, "W": 6.07}}, "run_times": ["r²SCAN+rVV10 relaxation, perturbation theory with a field and Allen–Feldman sums in our DFT code (99 atoms): 428 s on 16 vCPUs (AMD EPYC)."]}